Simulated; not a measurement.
{"material": "R-3c Zr₃O(11-23) on Pnma NiSi(111)", "family": "joints between two conductors", "design": {"substrate": "NiSi", "film": "Zr3O", "fit": 1}, "method": "One abrupt interface between two stoichiometric slabs in vacuum, at 0 K, with the film strained to the substrate. Indices are on the axes of each space group's standard setting. Each crystal was relaxed beforehand in r²SCAN+rVV10 in VASP. The learned potential PET-MAD ranked its faces and endings, and with D3 chose the arrangement, and but for magnetic metals and some other magnets set the film's thinning and inner displacements and each slab's far face, which DFT holds as they are. r²SCAN+rVV10 in our DFT code (PAW, 480 eV, dipole correction) relaxed up to 6 Å on each side of the interface, and the same atoms of each slab alone, for up to three pairs of endings. The values are those of the pair with the highest work of separation less the cost of its two cuts, which is the potential's less what the bare slabs gain in DFT.", "check_against_measurements": {"summary": "The works were compared with published values for 30 pairs. The 6 pairs of solid elements, whose values rest on estimated surface energies, were 0.27 J/m² off (root mean square), but the 24 of a metal on a carbide, nitride or boride, mostly measured as liquid drops and then raised by 28% (the median by which the solid metals' calculated surface energies exceed their liquids' measured surface tensions), were 1.3 J/m² too high on average, and their differences hardly beat predicting none (1.15 against 1.26 J/m²). The work functions of 41 faces, nearly all of elements, were 0.31 eV off, and 0.11 eV too low on average. Works between other compounds, and the distance, are unchecked. About a fifth of the library was added after this comparison: most of its magnets, ordered alloys and semimetals, every crystal of over 24 atoms, and those with Pr, Nd or a noble gas.", "properties": {"work of separation": {"bar": "missed, with an error in a change of 1.18 J/m², against a bar of 0.45 and 1.44 for predicting no change", "least_change_taken_as_resolved": "1.45 J/m²"}, "contact potential": {"bar": "missed, with an error in a change of 0.41 eV, against a bar of 0.30 and 0.82 for predicting no change", "least_change_taken_as_resolved": "0.45 eV"}}}, "warnings": ["Nothing tests how far the two crystals would react in time, or whether this interface could be grown. Other faces, endings or oxygen contents can give very different values."], "substrate": {"formula": "NiSi", "space_group": "Pnma", "lattice_lengths_A": [5.109, 3.329, 5.567], "face": "(111)", "cells_in_the_ending": 1, "outer_planes_before_relaxing": "Ni₂, NiSi at 1.1 Å, NiSi₂ at 1.4 Å, Si at 1.8 Å", "on_the_relaxed_bare_face": "each element's outermost atom lies at a depth of 0.0 Å for Ni and 0.7 Å for Si", "bare_work_function_eV": 4.51}, "film": {"formula": "Zr3O", "space_group": "R-3c", "lattice_lengths_A": [5.644, 5.644, 15.541], "face": "(11-23)", "cells_in_the_ending": 1, "outer_planes_before_relaxing": "Zr₃O, Zr₃ at 0.4 Å, O at 1.5 Å, Zr₃O at 2.5 Å", "on_the_relaxed_bare_face": "each element's outermost atom lies at a depth of 0.0 Å for Zr and 0.0 Å for O", "note": "The lattice lengths are the unstrained crystal's, and the bare levels the strained film's.", "bare_work_function_eV": 3.9}, "fit": "2 cells of Zr₃O(11-23) on 3 of NiSi(111), with [3-2-1-1] along [1-21], in 113.9 Å² and 200 atoms; the film is strained by +0.1% and −1.4% in the plane and +0.6% along its normal", "values": {"work_of_separation_J_per_m2": 4.6, "shortest_distance_across_A": 1.95, "contact_potential_eV": -0.62}, "standard_errors": {}, "definitions": {"work_of_separation_J_per_m2": "The energy to part the interface into two relaxed slabs, with the film still strained.", "shortest_distance_across_A": "The shortest distance between an atom of the substrate and one of the film.", "contact_potential_eV": "The film's work function less the substrate's, on the bare faces that join."}, "search": ["the learned potential PET-MAD, with D3's dispersion, relaxed 96 placings of 6 pairs of endings, and has a work of separation of 4.81 J/m² for this one", "NiSi ends, before relaxing and in one cell of its face, in Ni₂, NiSi at 1.1 Å, NiSi₂ at 1.4 Å, Si at 1.8 Å", "Zr₃O ends, before relaxing and in one cell of its face, in Zr₃O, Zr₃ at 0.4 Å, O at 1.5 Å, Zr₃O at 2.5 Å"], "other_endings": ["in the same DFT with NiSi ending in Ni, NiSi at 0.8 Å, NiSi₂ at 1.2 Å, Si at 1.5 Å (the cut goes through a plane of Ni₂, and leaves it partly filled, with Ni), which ranks 0.29 J/m² behind: contact potential −0.88 eV and work of separation 4.20 J/m², with a bare work function of 4.77 eV for NiSi and O–Ni nearest across (its joined cell's furthest atom, of Ni, moved 0.47 Å)", "in the same DFT with NiSi ending in NiSi, NiSi₂ at 0.4 Å, Si at 0.8 Å, Ni₂ at 1.6 Å, which ranks 0.45 J/m² behind: contact potential −0.93 eV and work of separation 4.15 J/m², with a bare work function of 4.83 eV for NiSi and Zr–Si nearest across (its joined cell's furthest atom, of Si, moved 0.29 Å)"], "bonding": "shortest distance across 1.95 Å (O–Ni, the film's atom first); contacts within 1.17 times their covalent radii and 0.7 Å of both atoms' shortest: O–Ni 1.8 per nm² at 1.95–2.00 Å, Zr–Ni 27.2 per nm² at 2.49–3.30 Å, Zr–Si 23.7 per nm² at 2.69–3.27 Å", "structure": {"cell_A": [[-7.915, 6.226, 0.0], [-10.378, -6.226, 0.0], [0.0, 0.0, 38.4]], "symbols": "Si Ni Si Si Ni Si Ni Ni Si Ni Si Si Ni Si Ni Ni Si Ni Si Si Ni Si Ni Ni Si Ni Si Si Ni Si Ni Ni Si Ni Si Si Ni Si Ni Ni Si Ni Si Si Ni Si Ni Ni Si Ni Si Si Ni Si Ni Ni Si Ni Si Si Ni Si Ni Ni Si Ni Si Si Ni Si Ni Ni Si Ni Si Si Ni Si Ni Ni Si Ni Si Si Ni Si Ni Ni Si Ni Si Si Ni Si Ni Ni Si Ni Si Si Ni Si Ni Ni Si Ni Si Si Ni Si Ni Ni Si Ni Si Si Ni Si Ni Ni O Zr Zr Zr O Zr Zr Zr O Zr Zr Zr O Zr Zr Zr O Zr Zr Zr O Zr Zr Zr O Zr Zr Zr O Zr Zr Zr O Zr Zr Zr O Zr Zr Zr O Zr Zr Zr O Zr Zr Zr O Zr Zr Zr O Zr Zr Zr O Zr Zr Zr O Zr Zr Zr O Zr Zr Zr O Zr Zr Zr O Zr Zr Zr O Zr Zr Zr", "substrate_atoms": 120, "positions_from_the_learned_potential_A": [[-9.11, 2.71, 7.37], [-7.48, 1.14, 7.56], [-2.98, -0.51, 7.53], [-11.41, 0.24, 7.55], [-8.67, 4.87, 7.81], [-5.01, -2.79, 7.94], [-10.77, 3.71, 8.67], [-9.81, 1.23, 8.99], [-7.55, 1.58, 9.74], [-11.95, 0.02, 9.91], [-9.07, 4.47, 10.05], [-3.6, -0.77, 10.09], [-5.0, -2.51, 10.3], [-11.21, 2.19, 10.45], [-8.98, 2.49, 11.22], [-8.01, 0.01, 11.46], [-11.86, 0.31, 12.19], [-4.05, -1.22, 12.4], [-7.28, 3.25, 12.54], [-9.72, 4.25, 12.6], [-11.13, 2.49, 12.74], [-9.42, 0.96, 12.95], [-7.18, 1.26, 13.68], [-8.01, 5.0, 13.93], [-3.97, -0.94, 14.69], [-10.17, 3.78, 14.84], [-11.57, 2.01, 15.02], [-7.92, 3.01, 15.1], [-9.33, 1.25, 15.21], [-1.5, -0.26, 15.4], [-11.48, -0.01, 16.12], [-4.33, -2.51, 16.47], [-9.94, 4.16, 17.04], [-8.28, 2.59, 17.44], [-9.72, 0.75, 17.43], [-12.34, 1.7, 17.6], [-1.36, 0.0, 17.69], [-7.56, 4.74, 17.96], [-3.44, -1.12, 18.56], [-10.57, 2.59, 18.42], [-13.39, -3.52, 7.37], [-11.76, -5.08, 7.56], [-15.17, -0.51, 7.53], [-5.32, 0.24, 7.55], [-12.95, -1.36, 7.81], [-6.82, 3.43, 7.94], [-15.05, -2.52, 8.67], [-3.71, 1.23, 8.99], [-11.83, -4.65, 9.74], [-5.86, 0.02, 9.91], [-13.35, -1.76, 10.05], [-15.8, -0.77, 10.09], [-6.82, 3.72, 10.3], [-5.11, 2.19, 10.45], [-13.26, -3.74, 11.22], [-1.91, 0.01, 11.46], [-5.76, 0.31, 12.19], [-16.25, -1.22, 12.4], [-11.56, -2.98, 12.54], [-14.0, -1.98, 12.6], [-5.03, 2.49, 12.74], [-3.32, 0.96, 12.95], [-11.45, -4.95, 13.69], [-12.3, -1.24, 13.92], [-16.16, -0.93, 14.67], [-14.45, -2.46, 14.85], [-5.49, 2.01, 15.04], [-12.2, -3.2, 15.14], [-3.23, 1.26, 15.24], [-13.72, -0.29, 15.4], [-5.36, 0.02, 16.17], [-6.2, 3.74, 16.41], [-14.26, -2.22, 17.09], [-12.56, -3.63, 17.52], [-3.68, 0.83, 17.51], [-6.17, 1.77, 17.71], [-13.6, -0.06, 17.67], [-11.8, -1.46, 17.98], [-15.73, -1.17, 18.36], [-4.4, 2.55, 18.85], [-7.3, -3.52, 7.37], [-13.58, 1.14, 7.56], [-9.07, -0.51, 7.53], [-17.51, 0.24, 7.55], [-6.85, -1.36, 7.81], [-11.11, -2.79, 7.94], [-8.95, -2.52, 8.67], [-15.91, 1.23, 8.99], [-13.65, 1.58, 9.74], [-18.05, 0.02, 9.91], [-7.25, -1.76, 10.05], [-9.7, -0.77, 10.09], [-11.1, -2.51, 10.3], [-9.39, -4.03, 10.45], [-7.16, -3.74, 11.22], [-14.11, 0.01, 11.46], [-10.04, -5.92, 12.19], [-10.15, -1.22, 12.4], [-5.46, -2.98, 12.54], [-7.9, -1.98, 12.6], [-9.31, -3.74, 12.74], [-15.52, 0.96, 12.95], [-13.28, 1.27, 13.68], [-6.2, -1.23, 13.94], [-10.05, -0.94, 14.67], [-8.33, -2.44, 14.89], [-9.76, -4.2, 15.05], [-6.08, -3.2, 15.14], [-15.42, 1.26, 15.22], [-7.6, -0.27, 15.44], [-17.56, 0.03, 16.16], [-10.47, -2.47, 16.45], [-8.2, -2.15, 17.15], [-6.5, -3.62, 17.47], [-15.87, 0.87, 17.46], [-10.43, -4.45, 17.7], [-7.44, -0.03, 17.73], [-5.65, -1.47, 18.02], [-9.56, -1.13, 18.61], [-8.68, -3.69, 18.86], [-11.58, -4.73, 31.03], [-10.54, -1.09, 30.08], [-9.71, -4.34, 30.23], [-16.62, -1.09, 30.06], [-10.43, 3.97, 30.19], [-1.51, -0.26, 29.95], [-12.69, -3.42, 29.84], [-13.65, -0.2, 29.76], [-11.7, 0.3, 28.75], [-10.62, 4.0, 27.77], [-14.9, -2.31, 27.77], [-3.58, 0.84, 27.75], [-12.92, -3.41, 27.55], [-11.9, -1.43, 27.38], [-7.59, 4.76, 27.32], [-10.96, -4.51, 27.32], [-9.01, -4.0, 26.31], [-13.18, -3.43, 25.29], [-1.86, -0.38, 25.29], [-14.06, -0.35, 25.23], [-7.81, 4.74, 25.06], [-17.14, 0.48, 24.9], [-10.1, -2.67, 24.83], [-11.04, 0.51, 24.84], [-14.27, -2.1, 23.83], [-8.07, 4.74, 22.82], [-12.32, -1.55, 22.79], [-11.37, -4.66, 22.71], [-10.38, -2.66, 22.54], [-4.09, 2.41, 22.38], [-15.4, -0.72, 22.44], [-3.2, -0.66, 22.35], [-1.21, -0.18, 21.32], [-10.68, -2.77, 20.29], [-17.58, 0.31, 20.15], [-11.48, 0.4, 20.08], [-10.37, 2.37, 20.35], [-9.34, 4.29, 19.99], [-2.34, 1.18, 19.9], [-13.63, -1.8, 19.98], [-6.39, -1.61, 31.03], [-5.35, 2.02, 30.08], [-4.52, -1.23, 30.23], [-11.43, 2.02, 30.06], [-15.62, 0.86, 30.19], [-6.7, -3.37, 29.95], [-7.5, -0.31, 29.84], [-8.46, 2.91, 29.76], [-6.51, 3.41, 28.75], [-15.81, 0.89, 27.77], [-9.71, 0.8, 27.77], [-8.77, -2.28, 27.75], [-7.73, -0.3, 27.55], [-6.71, 1.68, 27.38], [-12.78, 1.65, 27.32], [-5.77, -1.39, 27.32], [-3.82, -0.88, 26.31], [-7.99, -0.31, 25.29], [-7.05, -3.5, 25.29], [-8.87, 2.76, 25.23], [-13.0, 1.62, 25.06], [-11.95, 3.6, 24.9], [-4.91, 0.45, 24.83], [-5.85, 3.63, 24.84], [-9.07, 1.01, 23.84], [-13.25, 1.59, 22.8], [-7.11, 1.52, 22.75], [-6.18, -1.54, 22.74], [-5.16, 0.44, 22.51], [-9.31, -0.71, 22.42], [-10.18, 2.37, 22.44], [-8.39, -3.76, 22.3], [-6.4, -3.3, 21.33], [-5.38, 0.38, 20.19], [-12.39, 3.4, 20.29], [-6.38, 3.47, 20.29], [-15.59, -0.7, 20.31], [-14.56, 1.19, 19.92], [-7.47, -1.83, 19.98], [-8.48, 1.21, 19.91]], "relaxed_positions_A": [[-9.11, 2.71, 7.37], [-7.48, 1.14, 7.56], [-2.98, -0.51, 7.53], [-11.41, 0.24, 7.55], [-8.67, 4.87, 7.81], [-5.01, -2.79, 7.94], [-10.77, 3.71, 8.67], [-9.81, 1.23, 8.99], [-7.55, 1.58, 9.74], [-11.95, 0.02, 9.91], [-9.07, 4.47, 10.05], [-3.6, -0.77, 10.09], [-5.0, -2.51, 10.3], [-11.21, 2.19, 10.45], [-8.98, 2.49, 11.22], [-8.01, 0.01, 11.46], [-11.86, 0.31, 12.19], [-4.05, -1.22, 12.4], [-7.28, 3.25, 12.54], [-9.72, 4.25, 12.6], [-11.13, 2.49, 12.74], [-9.42, 0.96, 12.95], [-7.17, 1.26, 13.69], [-8.0, 4.99, 13.94], [-3.96, -0.94, 14.69], [-10.16, 3.77, 14.84], [-11.57, 1.99, 15.04], [-7.91, 3.01, 15.13], [-9.32, 1.25, 15.22], [-1.48, -0.24, 15.42], [-11.44, -0.03, 16.16], [-4.32, -2.51, 16.48], [-9.93, 4.14, 17.05], [-8.27, 2.59, 17.48], [-9.72, 0.79, 17.46], [-12.33, 1.7, 17.62], [-1.35, -0.02, 17.72], [-7.55, 4.72, 18.01], [-3.44, -1.13, 18.53], [-10.59, 2.62, 18.46], [-13.39, -3.52, 7.37], [-11.76, -5.08, 7.56], [-15.17, -0.51, 7.53], [-5.32, 0.24, 7.55], [-12.95, -1.36, 7.81], [-6.82, 3.43, 7.94], [-15.05, -2.52, 8.67], [-3.71, 1.23, 8.99], [-11.83, -4.65, 9.74], [-5.86, 0.02, 9.91], [-13.35, -1.76, 10.05], [-15.8, -0.77, 10.09], [-6.82, 3.72, 10.3], [-5.11, 2.19, 10.45], [-13.26, -3.74, 11.22], [-1.91, 0.01, 11.46], [-5.76, 0.31, 12.19], [-16.25, -1.22, 12.4], [-11.56, -2.98, 12.54], [-14.0, -1.98, 12.6], [-5.03, 2.49, 12.74], [-3.32, 0.96, 12.95], [-11.45, -4.96, 13.69], [-12.28, -1.24, 13.94], [-16.15, -0.93, 14.68], [-14.45, -2.47, 14.85], [-5.48, 1.99, 15.06], [-12.18, -3.21, 15.15], [-3.23, 1.26, 15.23], [-13.7, -0.28, 15.42], [-5.32, 0.01, 16.21], [-6.18, 3.72, 16.47], [-14.24, -2.19, 17.09], [-12.55, -3.64, 17.52], [-3.65, 0.83, 17.52], [-6.17, 1.75, 17.76], [-13.57, -0.07, 17.71], [-11.78, -1.49, 18.02], [-15.71, -1.17, 18.4], [-4.41, 2.55, 18.82], [-7.3, -3.52, 7.37], [-13.58, 1.14, 7.56], [-9.07, -0.51, 7.53], [-17.51, 0.24, 7.55], [-6.85, -1.36, 7.81], [-11.11, -2.79, 7.94], [-8.95, -2.52, 8.67], [-15.91, 1.23, 8.99], [-13.65, 1.58, 9.74], [-18.05, 0.02, 9.91], [-7.25, -1.76, 10.05], [-9.7, -0.77, 10.09], [-11.1, -2.51, 10.3], [-9.39, -4.03, 10.45], [-7.16, -3.74, 11.22], [-14.11, 0.01, 11.46], [-10.04, -5.92, 12.19], [-10.15, -1.22, 12.4], [-5.46, -2.98, 12.54], [-7.9, -1.98, 12.6], [-9.31, -3.74, 12.74], [-15.52, 0.96, 12.95], [-13.27, 1.26, 13.68], [-6.19, -1.23, 13.95], [-10.04, -0.95, 14.68], [-8.33, -2.46, 14.88], [-9.75, -4.22, 15.06], [-6.06, -3.2, 15.15], [-15.42, 1.27, 15.22], [-7.57, -0.27, 15.45], [-17.53, 0.01, 16.2], [-10.44, -2.5, 16.48], [-8.16, -2.15, 17.14], [-6.48, -3.62, 17.5], [-15.84, 0.87, 17.48], [-10.45, -4.47, 17.77], [-7.43, -0.04, 17.75], [-5.63, -1.48, 18.06], [-9.56, -1.14, 18.56], [-8.68, -3.67, 18.83], [-11.57, -4.71, 31.09], [-10.53, -1.08, 30.14], [-9.69, -4.33, 30.28], [-16.61, -1.08, 30.12], [-10.42, 3.98, 30.24], [-1.49, -0.25, 30.01], [-12.68, -3.41, 29.89], [-13.63, -0.19, 29.82], [-11.68, 0.31, 28.81], [-10.61, 4.01, 27.83], [-14.89, -2.29, 27.82], [-3.57, 0.85, 27.81], [-12.91, -3.39, 27.61], [-11.88, -1.42, 27.43], [-7.58, 4.78, 27.38], [-10.95, -4.49, 27.38], [-9.0, -3.98, 26.37], [-13.17, -3.41, 25.35], [-1.85, -0.37, 25.35], [-14.04, -0.34, 25.28], [-7.8, 4.75, 25.12], [-17.13, 0.5, 24.96], [-10.09, -2.65, 24.89], [-11.03, 0.53, 24.9], [-14.26, -2.09, 23.89], [-8.07, 4.74, 22.88], [-12.32, -1.55, 22.85], [-11.36, -4.65, 22.76], [-10.36, -2.66, 22.58], [-4.06, 2.41, 22.44], [-15.38, -0.73, 22.48], [-3.18, -0.64, 22.43], [-1.19, -0.17, 21.34], [-10.65, -2.75, 20.33], [-17.57, 0.33, 20.19], [-11.47, 0.41, 20.11], [-10.37, 2.39, 20.39], [-9.34, 4.3, 20.04], [-2.34, 1.17, 19.94], [-13.63, -1.81, 19.99], [-6.38, -1.6, 31.09], [-5.34, 2.04, 30.14], [-4.51, -1.22, 30.28], [-11.42, 2.03, 30.12], [-15.61, 0.87, 30.24], [-6.68, -3.36, 30.01], [-7.49, -0.29, 29.89], [-8.44, 2.93, 29.82], [-6.49, 3.42, 28.81], [-15.8, 0.9, 27.83], [-9.7, 0.82, 27.82], [-8.75, -2.26, 27.81], [-7.72, -0.28, 27.61], [-6.69, 1.7, 27.43], [-12.77, 1.66, 27.38], [-5.76, -1.38, 27.38], [-3.81, -0.87, 26.37], [-7.98, -0.3, 25.35], [-7.04, -3.48, 25.35], [-8.85, 2.78, 25.28], [-12.99, 1.64, 25.12], [-11.94, 3.61, 24.96], [-4.9, 0.46, 24.89], [-5.84, 3.64, 24.9], [-9.06, 1.02, 23.9], [-13.26, 1.6, 22.86], [-7.11, 1.52, 22.82], [-6.18, -1.54, 22.79], [-5.15, 0.45, 22.56], [-9.29, -0.71, 22.49], [-10.16, 2.36, 22.5], [-8.38, -3.76, 22.36], [-6.39, -3.28, 21.35], [-5.35, 0.38, 20.28], [-12.4, 3.43, 20.34], [-6.37, 3.47, 20.3], [-15.56, -0.74, 20.34], [-14.56, 1.19, 19.96], [-7.48, -1.83, 19.99], [-8.5, 1.21, 19.96]], "largest_force_eV_per_A": 0.041}, "run_times": ["structure search with the learned potential PET-MAD and D3 (200 atoms): 476 s on 16 vCPUs (Intel Xeon).", "r²SCAN+rVV10 relaxation of a slab in our DFT code, 7 runs (80 to 200 atoms): 173 to 897 s each on 16 vCPUs (AMD EPYC, Intel Xeon).", "r²SCAN+rVV10 single point of a slab in our DFT code, 3 runs (200 atoms): 278 to 314 s each on 60 vCPUs (AMD EPYC).", "r²SCAN+rVV10 single point of a slab in our DFT code, 4 runs (80 to 120 atoms): 114 to 646 s each on 16 vCPUs (Intel Xeon)."]}